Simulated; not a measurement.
{"step": "WOCl4* → WCl4* + O*", "face": "W(110)", "about": "Part of a network of reactions for the thermal atomic layer deposition of W on itself. The slab was cut from the crystal at rev-vdW-DF2's lattice (a = 3.172 Å), and is 6.7 Å thick, with its lowest 50% of atoms held. In rev-vdW-DF2's tests of this slab with Cl, CO and an adatom, a finer k-mesh than the energies' moved an energy of adsorption by up to 0.04 eV (2.1%), a wider cell (where the site was the same) by 0.010 eV (0.5%), and more held layers by 0.02 eV (0.8%), where the percentages are of those energies' mean size.", "method": "Plane-wave PAW DFT in our DFT code. rev-vdW-DF2 made the structures and vibrations, from starts that learned potentials proposed, and r²SCAN+rVV10, optB88-vdW and RPBE are single points on those structures. optB88-vdW is close kin to rev-vdW-DF2, so their agreement shows little, and RPBE has no dispersion, so it binds large fragments too weakly. A star marks what is adsorbed. Each fragment is alone in its cell on a clean face, where a film that grows is crowded and rough. Energies are electronic, with no zero-point energy unless they say so. The slab is W64, with its lowest 32 atoms held, in a cell of 1.14 nm² by 25 Å, with a dipole correction. Its k-mesh is 3×3 for structures and 3×3 for energies, which are extrapolated from a Gaussian smearing of 0.2 eV. Each energy had a search for lower electronic states. rev-vdW-DF2's also tested for a magnet, and the other methods have spin only where it found one. Wavenumbers are with the slab held still, so by the reduced mass the stretch of a bond to one of its atoms is too low, by up to about half where that atom is much the lighter. Reactants and products are each at their lowest found, and apart, from runs that aren't among those timed here. For a metal complex that any cycle doses, a whole silane, H2, O2, O3 and N2O, that is only among the forms in which it lands from the gas. Free molecules and solids were relaxed in rev-vdW-DF2 too, in cells and meshes of their own, and each method has one cutoff for them and the slab. Atoms count as bonded within 1.22 times the sum of their covalent radii plus 0.1 Å, and hollows of different stacking aren't told apart.", "search": "The learned potential PET-MAD began 18 scans and 40 guesses with the bonds half made, and refined the lowest, which it also tried at 24 other places. Another learned potential climbed from 32 copies of the lowest tops. DFT tried 4 of the lowest paths, and a lower one may exist. Moves between sites and conformers are taken to be faster than the step. One calculator jumped between all these structures, which is the likely cause of any warning on its trajectory's energy.", "known_errors": ["Against 15 barriers of small molecules on Ru, Rh, Ir and NiAl, derived from measurements (three are those of functionals that match molecular beams, one of them RPBE), the mean absolute error was 0.41 eV (46% of the mean size) in rev-vdW-DF2, 0.50 (55%) in r²SCAN+rVV10, 0.35 (39%) in optB88-vdW and 0.16 (18%) in RPBE. On average rev-vdW-DF2 put the 7 from the gas 0.56 eV (77%) too low, the 5 splittings on the surface 0.29 eV (31%) too low and the 3 recombinations 0.28 eV (22%) too high. In rev-vdW-DF2, 29 differences between them of over 0.2 eV (0.87 on average) were 58% off, and 86% had the right sign. So rev-vdW-DF2 missed our pass mark (0.2 eV and 25%, with differences under 50% off and 85% right in sign). RPBE met it. Trends between faces are barely tested. No measured case had a halogen, a precursor or a large ligand, or was on Mo or a silicide.", "In all 26 whole reactions that were checked against tabulated enthalpies (of metal halides, carbonyls and RuO₄), all four methods put the way from the gaseous precursor to the film too far uphill, by a mean 1.6 to 1.9 eV a molecule (47% to 57% of the mean size). Their spread doesn't show this error, and how it's shared among the steps is unknown.", "A random 162 steps were searched again on PET-MAD alone, about three times as hard and from another seed. In rev-vdW-DF2 its top was over 0.1 eV lower (about 14% of a typical barrier) in 24, and that much higher in 11. Only 10 of the lower ones were converged saddles that lead to the products, and those were at most 0.5 eV lower.", "As a test of the program alone, VASP made r²SCAN+rVV10 single points on the same structures for 1099 steps of smaller fragments without spin. Its barriers differed from our DFT code's by a mean 0.004 eV (0.6% of their mean size), and by at most 0.03."], "outcome": "The top is a saddle that was converged on DFT's forces, with a negative curvature along its mode. DFT relaxations from its two sides gave the structures before and after it. Those could stop at 0.05 eV/Å, so either may be a shelf and no true minimum.", "top_above_the_reactants_eV": {"rev-vdW-DF2": 0.14, "r²SCAN+rVV10": 0.22, "optB88-vdW": 0.13, "RPBE": 0.09, "range": "0.13 eV, 90% of their mean size (0.09 eV without RPBE)"}, "top_above_the_free_molecule_eV": {"rev-vdW-DF2": -4.6, "r²SCAN+rVV10": -5.1, "optB88-vdW": -4.51, "RPBE": -2.61, "range": "2.49 eV, 59% of their mean size (0.59 eV without RPBE)", "signs": "agree"}, "reaction_energy_eV": {"rev-vdW-DF2": -1.08, "r²SCAN+rVV10": -1.16, "optB88-vdW": -1.04, "RPBE": -0.92, "range": "0.24 eV, 23% of their mean size (0.12 eV without RPBE)", "signs": "agree"}, "rates": {"about": "By transition-state theory, at kT/h over the highest in free energy of the top and the two sides, with no tunnelling, diffusion or count of equivalent paths. Where two fragments meet, a constant is per site, and is to be multiplied by both coverages. The adsorbate's atoms vibrate harmonically on a rigid slab, with imaginary modes and those under 50 cm⁻¹ raised to that, which understates the entropy of what is loosely bound.", "°C": [200, 300, 400], "forward": {"rev-vdW-DF2_zero_point_change_to_the_top_eV": -0.01, "rev-vdW-DF2_prefactor_over_the_top_at_300_°C_per_s": "3.8e+12", "log10_rate_constant_per_s": {"rev-vdW-DF2": [11.2, 11.5, 11.7], "r²SCAN+rVV10": [10.4, 10.8, 11.1], "optB88-vdW": [11.3, 11.6, 11.7], "RPBE": [11.8, 11.9, 12.0], "range": [1.4, 1.1, 0.9], "range_without_RPBE": [0.9, 0.8, 0.6]}}, "backward": {"rev-vdW-DF2_zero_point_change_to_the_top_eV": -0.01, "rev-vdW-DF2_prefactor_over_the_top_at_300_°C_per_s": "3.9e+12", "log10_rate_constant_per_s": {"rev-vdW-DF2": [-0.3, 2.0, 3.5], "r²SCAN+rVV10": [-2.0, 0.6, 2.4], "optB88-vdW": [0.3, 2.4, 3.9], "RPBE": [1.9, 3.8, 5.1], "range": [3.9, 3.2, 2.7], "range_without_RPBE": [2.3, 1.8, 1.5]}}, "from_the_gas": {"about": "Of an ideal gas that is trapped at every collision, and then either leaves or takes this step, on 15 sites a nm².", "collisions_per_site_and_s_at_10_Pa": [4400.0, 4000.0, 3700.0], "log10_chance_per_collision": {"rev-vdW-DF2": [0.0, 0.0, 0.0], "r²SCAN+rVV10": [0.0, 0.0, 0.0], "optB88-vdW": [0.0, 0.0, 0.0], "RPBE": [0.0, 0.0, 0.0], "range": [0.0, 0.0, 0.0], "range_without_RPBE": [0.0, 0.0, 0.0]}}}, "in_rev-vdW-DF2": {"apart": {"WOCl4*": "W to 4 W; Cl to 1 W (×3); O to 3 W", "WCl4*": "W to 4 W; Cl to 1 W (×3); Cl to 2 W", "O*": "O to 3 W"}, "along_the_path": {"before": {"eV_against_the_top_on_the_structures_mesh": -0.12, "parting_W1–O6_Å": 2.08, "bonded": "W to 4 W; Cl to 1 W (×3); O to 2 W"}, "top": {"eV_against_the_top_on_the_structures_mesh": 0.0, "parting_W1–O6_Å": 2.4, "bonded": "W to 4 W; Cl to 1 W (×3); O to 2 W"}, "after": {"eV_against_the_top_on_the_structures_mesh": -0.85, "parting_W1–O6_Å": 3.36, "bonded": "W to 4 W; Cl to 1 W (×3); O to 3 W"}}, "at_the_top": {"bonds_to_the_slab_Å": {"W1–W(s)": [2.54, 2.94, 3.0, 3.17], "Cl2–W(s)": [2.44], "Cl3–W(s)": [2.49], "Cl4–W(s)": [2.46], "O6–W(s)": [2.0, 2.05]}, "own_bonds_Å": {"W1–Cl2": 2.49, "W1–Cl3": 2.4, "W1–Cl4": 2.42, "W1–Cl5": 2.34, "W1–O6": 2.4}, "bader_charge_e": -1.85, "bader_charges_e": {"W1": 1.3, "Cl2": -0.53, "Cl3": -0.52, "Cl4": -0.52, "Cl5": -0.51, "O6": -1.07}, "work_function_eV": {"clean": 5.02, "with_it": 5.46}, "d_band_centre_of_the_bonded_atoms_when_clean_eV": 0.0, "largest_move_of_a_slab_atom_Å": 0.15, "wavenumbers_cm-1": "152i 48 59 75 89 123 143 150 156 198 218 224 273 275 288 332 343 510", "structure_Å": "W1 0.00 0.00 2.20; Cl2 2.13 -1.24 2.57; Cl3 1.45 1.87 2.57; Cl4 -1.83 1.56 2.48; Cl5 -0.56 -0.90 4.28; O6 -1.88 -1.30 1.48; W(s) -1.38 1.58 0.05; W(s) -0.51 -1.11 -0.03; W(s) 1.34 1.58 0.11; W(s) 2.18 -1.01 0.14; W(s) -3.29 -1.03 0.07"}}, "doubts": ["Some of these results are doubtful; see the notes after them."], "notes_on_the_results": {"doubts": ["On PET-MAD the molecule broke as it landed in 83 of 112 tries, so it probably also has a faster way to split than this one."]}, "run_times": ["a search for a fragment's poses with the learned potential PET-MAD (70 atoms): 774 s on 16 vCPUs (AMD EPYC).", "a search for a step's saddles with the learned potential PET-MAD (70 atoms): 1,497 s on 16 vCPUs (Intel Xeon).", "rev-vdW-DF2 search for a saddle and its ends in our DFT code, with the learned potential PET-MAD choosing the steps, 2 runs (70 atoms): 893 to 7,446 s each on 16 vCPUs (AMD EPYC).", "rev-vdW-DF2 relaxation of a slab in our DFT code (64 atoms): 78 s on 16 vCPUs (Intel Xeon).", "rev-vdW-DF2 single point on a slab in our DFT code, with a search for lower electronic states, 3 runs (64 to 70 atoms): 122 to 621 s each on 16 vCPUs (AMD EPYC, Intel Xeon).", "r²SCAN+rVV10 single point on a slab in our DFT code, with a search for lower electronic states, 2 runs (64 to 70 atoms): 151 to 154 s each on 16 vCPUs (AMD EPYC).", "optB88-vdW single point on a slab in our DFT code, with a search for lower electronic states, 2 runs (64 to 70 atoms): 45 to 78 s each on 16 vCPUs (AMD EPYC).", "RPBE single point on a slab in our DFT code, with a search for lower electronic states, 2 runs (64 to 70 atoms): 29 to 41 s each on 16 vCPUs (AMD EPYC).", "searches for saddles and their ends with a learned potential, and not DFT (70 atoms): 21 s on one shared H100.", "rev-vdW-DF2 force constants of an adsorbate by finite differences in our DFT code (70 atoms): 1,048 s on 16 vCPUs (AMD EPYC)."]}